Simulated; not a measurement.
{"formula": "HfAl2", "space_group": "P6_3/mmc", "property": "relaxed structure and ground state", "method": {"name": "PBE", "program": "VASP 6.6.1", "in_general": "The crystal is relaxed with density functional theory in VASP, a plane-wave PAW code, using PBE, a GGA functional, with spin. DFT starts from a learned potential's guess (PET-MAD or PET-OMat) where that lies near the starting structure, and from the starting structure too where the guess goes far. A few collinear magnetic orders are tried wherever a moment survives, and the relaxation keeps the starting symmetry unless such an order lowers it. All this is at 0 K, for perfectly ordered crystals, without zero-point energy, spin–orbit coupling, a Hubbard U or long-range dispersion forces. VASP gives the energies, forces and stresses, and our own optimiser moves the atoms and the cell, with the stress corrected for the finite cutoff."}, "structure": {"cell": {"a": 5.254, "c": 8.705}, "sites": [["Hf", "4f", "1/3", "2/3", 0.0643], ["Al", "2a", 0, 0, 0], ["Al", "6h", 0.8292, 0.6584, 0.25]], "relaxed_in": "PBE", "starting_structure": "a calculated one from the Materials Project", "before_relaxation": {"space_group": "P6_3/mmc", "cell": {"a": 5.221, "c": 8.656}, "sites": [["Hf", "4f", "1/3", "2/3", 0.0648], ["Al", "2a", 0, 0, 0], ["Al", "6h", 0.8293, 0.6586, 0.25]]}}, "values": {"volume_Å3_per_atom": 17.34, "density_g_per_cm3": 7.42, "formation_energy_eV_per_atom": -0.444, "band_gap_eV": 0.0, "magnetic_order": "none"}, "notes_on_the_results": {"notes": ["Relaxed HfAl₂: space group P6_3/mmc, 12 atoms in the primitive cell, 17.34 Å³ per atom, 7.42 g/cm³", "Neighbours: Hf has 12 Al (9 at 3.08 and 3 at 3.11 Å) and 4 Hf at 3.23 Å. Al1 has 6 Al at 2.67 Å and 6 Hf at 3.08 Å [icosahedron]. Al2 has 6 Al (2 at 2.56, 2 at 2.67 and 2 at 2.69 Å) and 6 Hf (4 at 3.08 and 2 at 3.11 Å) [icosahedron].", "Formation energy: −0.444 eV per atom, from hcp Hf (space group P6_3/mmc) and fcc Al (space group Fm-3m).", "Magnetism: no moments. No lower state came from starting with parallel spins.", "Band gap (PBE): none, so it is a metal. The density of states at the Fermi level, averaged over about 0.1 eV, is 0.32 per eV per atom."]}, "run_times": {"this_calculation": ["VASP, PBE single point, 4 runs (12 atoms): from 31 s (144 k-points, light settings) to 39 s (320 k-points) on 16 vCPUs, summing to 2.4 min.", "The learned potential PET-OMat, finite-difference Hessian to precondition DFT's relaxation, 2 runs (12 atoms): 9 to 10 s each on 4 vCPUs.", "VASP, PBE relaxation, 2 runs (12 atoms): 49 s (320 k-points, 2 steps) and 82 s (144 k-points, 3 steps) on 16 vCPUs.", "VASP, PBE single point with band energies (12 atoms, 320 k-points, bands at 276 k-points): 2.1 min on 16 vCPUs (AMD EPYC).", "Together these used 1.8 vCPU-hours."]}}